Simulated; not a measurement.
{"formula": "InCrBr2F", "space_group": "P4/mmm", "property": "magnetic ground state among collinear orders", "method": {"name": "r²SCAN+U+rVV10 (U = 1 eV on Cr)", "program": "dft", "known_error": "On oxides and halides with a U in our tests, it told rightly whether a magnet has a net moment or is an antiferromagnet in 158 of 184, missed measured ordered moments by 0.3 μB on average, and gave an order to 10 of 11 that really have none. Its competing phases and elements may have used any of our builds. Put on one zero, their energies agreed within 0.13 meV per atom in nine of ten, but about one magnetic run in fifty ended in another state."}, "notes": ["The moments are spins alone, and a site's is that within a sphere whose radius is about 0.4 of its atom's shortest bond."], "caution": "Some of these results are doubtful; see the notes after them.", "values": {"magnetic_order": "antiferromagnetic", "kind_of_order_is_decided_in_this_method": true, "net_moment_μB_per_formula_unit": 0.0, "site_moments_μB": {"Cr": [3.06, -3.06]}, "list_of_orders": [{"order": "the ground state's order (spins opposed in all of the Cr–Cr pairs at 3.91 Å and none at 5.46 Å)", "energy_meV_per_magnetic_atom": -18.8}, {"order": "spins opposed in all of the Cr–Cr pairs at 3.91 Å and half at 5.46 Å", "energy_meV_per_magnetic_atom": -10.3}, {"order": "parallel spins", "energy_meV_per_magnetic_atom": 0}, {"order": "spins opposed in all of the Cr–Cr pairs at 3.91 Å and all at 5.46 Å", "energy_meV_per_magnetic_atom": 4.8}]}, "structure": {"cell": {"a": 5.468, "c": 3.903}, "sites": [["In", "1a", 0, 0, 0], ["Cr", "1d", 0.5, 0.5, 0.5], ["Br", "2e", 0, 0.5, 0.5], ["F", "1c", 0.5, 0.5, 0]], "relaxed_in": "r²SCAN+U+rVV10 (U = 1 eV on Cr)", "starting_structure": "a calculated one from the Alexandria database"}, "ground_state": {"method": "r²SCAN+U+rVV10", "program": "dft", "energy_above_hull_meV_per_atom": 26}, "notes_on_the_results": {"notes": ["By their coarse meshes of k-points, the list's energies can be several meV off.", "The lowest calculated mixture of competing phases rests on the fitted energy of Cr, with which that metal's compounds are usually off by 0.1 eV for each of its atoms, and seldom by over 0.3. Alloys and other metal-rich compounds of Cr are left out in r²SCAN+U+rVV10, and one of them might lower the mixture.", "Spins are opposed in all of the Cr–Cr pairs at 3.90 Å and in none at 5.47 Å. The spins form alternating (001) layers, 3.9 Å apart. The pairs that Br or F bridges at over 140° are Cr–F–Cr at 3.90 Å (180°), all opposed; and Cr–Br–Cr at 5.47 Å (180°), all parallel.", "This is the lowest state found from six collinear starts. The list's distances and energies, per Cr, are from rougher runs with fewer k-points, on the structure relaxed from parallel spins. With the two compared states relaxed and with the full k-points, this state lies 17.1 meV per Cr below parallel spins. The list leaves out further states, from +8.5 up.", "The Cr ions lie on a symmetry axis and, by a rough count from the net moment, may have their d level partly filled, and no run started from a Jahn–Teller distortion that alternates from ion to ion. So r²SCAN+U+rVV10 could have missed a gap that needs such a distortion, or an order of the orbitals or charges.", "The electrons with a U may settle in several states, and this is the lowest that a search found in this cell.", "The crystal comes out as a metal with its U, which suits insulators: a U favours moments, and an order of charges or orbitals that would open a gap can be missed."]}}